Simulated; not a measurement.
{"formula": "AgCuIn2S4", "space_group": "I-4", "property": "spin–orbit splittings at the band edges", "method": {"name": "r²SCAN with spin–orbit coupling", "program": "dft", "known_error": "In our tests on 11 semiconductors with no atom heavier than tellurium, r²SCAN's split-off energies were typically 5% under the measured ones (in Carrier and Wei, arXiv:cond-mat/0403409), while its gaps are usually too narrow, and its spin splittings have had only one test against measurement (Sakano et al., arXiv:1205.3005)."}, "notes": ["The bands, and so the gap, were made self-consistent with spin–orbit coupling, with no atom moved.", "The remaining notes are on the crystal's structure and ground state.", "r²SCAN puts Cu's and Ag's filled d levels too high, so such a compound's gap is typically 0.6 to 1.1 eV too narrow, and can close."], "caution": "Some of these results are doubtful; see the notes after them.", "values": {"r²SCAN_gap_without_the_coupling_eV": 0.44, "r²SCAN_gap_with_the_coupling_eV": 0.43, "valence_top_at": "Γ", "conduction_bottom_at": "Γ", "valence_spin_splitting_meV": 1, "valence_spin_splitting_coefficient_α_eV_Å": 0.07, "conduction_spin_splitting_meV": 0, "conduction_spin_splitting_coefficient_α_eV_Å": 0.08}, "structure": {"cell": {"a": 5.67, "c": 11.361}, "sites": [["Ag", "2a", 0, 0, 0], ["Cu", "2c", 0, 0.5, 0.25], ["In", "2b", 0, 0, 0.5], ["In", "2d", 0, 0.5, 0.75], ["S", "8g", 0.2318, 0.2588, 0.3668]], "relaxed_in": "r²SCAN", "starting_structure": "a calculated one from the Materials Project"}, "ground_state": {"method": "r²SCAN", "program": "dft", "energy_above_hull_meV_per_atom": 6, "magnetic_order": "none"}, "notes_on_the_results": {"notes": ["r²SCAN's gap with the coupling, 0.43 eV, is well under HSE06's with spin–orbit coupling, 1.24, which can make the spin splittings many times too large.", "Without the coupling, the valence edge at Γ has three levels within 79 meV. With it, the second pair of levels there lies 83 meV lower than the first, and the third 111 meV lower. The closest fit to one threefold level has a split-off energy of 61 meV, with the reverse of the coupling's sign in p orbitals. That doesn't count as a value, since unrelated levels can fit an energy so far under their spread by chance.", "Without the coupling, the conduction edge isn't a threefold level that lies clear of the other bands, so it gets no split-off energy.", "Spins at the valence edge: the band's two branches lie 1.1 meV apart. The edge lies 0.008 Å⁻¹ from Γ, where time reversal makes them meet, and under 1 meV higher than the band there. Near Γ they part by 2αk, with a linear coefficient α of 0.07 eV Å across [0 0 1] and next to nothing along it. The spins turn the opposite way to k as k goes round the point, in Dresselhaus's pattern. Their component along any one axis makes up at most 50% of their squared length, with each direction of k weighted by its splitting squared.", "Spins at the conduction edge: the band's two branches lie within 1 meV of each other. Near Γ they part by 2αk, with a linear coefficient α of 0.08 eV Å across [0 0 1] and next to nothing along it. The spins turn the opposite way to k as k goes round the point, in Dresselhaus's pattern. Their component along any one axis makes up at most 50% of their squared length, with each direction of k weighted by its splitting squared."]}, "run_times": {"this_property": ["r²SCAN+SOC single point with band energies (8 atoms, 75 k-points, with a search for the band edges): 50 s on 16 vCPUs (AMD EPYC)."]}}